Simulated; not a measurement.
{"formula": "BaFeF4", "space_group": "Cmc2_1", "property": "relaxed structure and ground state", "method": {"name": "PBE0", "program": "dft", "in_general": "The crystal is relaxed with density functional theory in a plane-wave PAW code, using PBE0, a hybrid functional with a quarter of exact exchange, with spin. DFT starts from a learned potential's guess (PET-MAD or PET-OMat) where that lies near the starting structure, and from the starting structure too where the guess goes far. A few collinear magnetic orders are tried wherever a moment survives, and the relaxation keeps the starting symmetry unless such an order lowers it. All this is at 0 K, for perfectly ordered crystals, without zero-point energy, spin–orbit coupling, a Hubbard U or long-range dispersion forces. Here r²SCAN relaxes each crystal first and searches its magnetic orders. PBE0 then relaxes it again on a coarser k-mesh, and its energy is corrected to the usual mesh by the change that r²SCAN shows between the two. In HSE06, where we tested it, that leaves an error of about 2 meV per atom in an insulator, and up to 20 in a metal. Where both functionals give a crystal no moments and a gap of over 0.15 eV, and r²SCAN shows that the coarser mesh displaces its structure, that is corrected in the same way."}, "structure": {"cell": {"a": 4.268, "b": 15.059, "c": 5.797}, "sites": [["Ba", "4a", 0, 0.1535, 0], ["Fe", "4a", 0, 0.4141, 0.0407], ["F", "4a", 0, 0.084, 0.553], ["F", "4a", 0, 0.3033, 0.2374], ["F", "4a", 0, 0.3289, 0.7658], ["F", "4a", 0, 0.4681, 0.3912]], "relaxed_in": "PBE0", "starting_structure": "a measured one from the Crystallography Open Database", "before_relaxation": {"space_group": "Cmc2_1", "cell": {"a": 4.24, "b": 14.873, "c": 5.834}, "sites": [["Ba", "4a", 0, 0.1508, 0], ["Fe", "4a", 0, 0.4135, 0.0412], ["F", "4a", 0, 0.0799, 0.5474], ["F", "4a", 0, 0.3011, 0.239], ["F", "4a", 0, 0.331, 0.7636], ["F", "4a", 0, 0.4689, 0.3755]]}}, "values": {"volume_Å3_per_atom": 15.52, "density_g_per_cm3": 4.8, "formation_energy_eV_per_atom": -3.341, "band_gap_eV": 4.71, "least_direct_gap_eV": 4.71, "magnetic_order": "antiferromagnetic", "net_spin_moment_μB_per_formula_unit": 0.0, "largest_atomic_spin_moment_μB": 3.42}, "measured": ["Measured at an unlisted temperature: a = 4.240 Å, b = 14.873 Å and c = 5.834 Å (Averdunk and Hoppe, Zeitschrift für anorganische und allgemeine Chemie 559, 111, 1988; COD 1539611). The relaxed volume is 1.3% larger. In the measured cell, the relaxed fractional coordinates put every atom within 0.08 Å of its measured place."], "notes_on_the_results": {"notes": ["Relaxed BaFeF₄: space group Cmc2_1, 12 atoms in the primitive cell, 15.52 Å³ per atom, 4.80 g/cm³", "Neighbours: Ba has 11 F (9 at 2.64 to 2.97 and 2 at 3.37 to 3.59 Å) and 2 Fe at 3.56 Å [2 more F at 4.18 Å]. Fe has 6 F at 1.97 to 2.19 Å [FeF₆ octahedron, uneven bonds, angles 77 to 103°]. F1 has 2 Fe at 2.14 Å (176° apart) and 3 Ba (1 at 2.79, 1 at 3.37 and 1 at 3.59 Å). F2 has 1 Fe at 2.02 Å and 3 Ba (1 at 2.64 and 2 at 2.70 Å). F3 has 1 Fe at 2.05 Å and 3 Ba (2 at 2.65 and 1 at 2.97 Å). F4 has 2 Fe at 1.97 and 2.19 Å (138° apart) and 2 Ba at 2.88 Å. The shortest Fe–Fe distance is 3.89 Å.", "Formation energy: −3.341 eV per atom, from bcc Ba (space group Im-3m), ferromagnetic bcc Fe (space group Im-3m) and F₂ molecules.", "Magnetism: antiferromagnetic, with no net moment. Spins are opposed in all of the Fe–Fe pairs at 3.89 Å and in all at 4.27 Å. The spins form alternating (112) layers, 2.4 Å apart. The pairs that F bridges at over 140° are Fe–F–Fe at 4.27 Å (176°), all opposed. The moments within atomic spheres, whose radii are about 0.4 of each atom's shortest bond and so grow with it, are Fe ±3.42, F2 ±0.04, F3 ±0.03 μB. r²SCAN searched the magnetic orders from nine collinear starts, and its best with opposed spins was then relaxed in PBE0, as were parallel spins. In PBE0 it lies 19.5 meV per Fe below them. In r²SCAN itself, the best order with opposed spins lies 31 meV per Fe below parallel spins.", "r²SCAN had relaxed the crystal to 15.12 Å³ per atom.", "Band gap (PBE0): 4.71 eV, direct. That is in the zone of the magnetic cell, which is twice as large as the crystal's primitive cell and folds its bands. On this structure r²SCAN's gap is 1.35 eV, and direct."]}, "run_times": {"this_calculation": ["r²SCAN single point, 15 runs: from 5 s (12 atoms, 36 k-points, light settings) to 39 s (12 atoms, 216 k-points, spin-polarised) on 4 vCPUs (AMD EPYC), summing to 5.6 min.", "r²SCAN single point, 3 runs (24 atoms, spin-polarised): from 11 s (18 k-points, light settings) to 32 s (120 k-points) on 16 vCPUs, summing to 66 s.", "r²SCAN relaxation (12 atoms, 135 k-points, spin-polarised, 8 steps): 80 s on 16 vCPUs (Intel Xeon).", "PBE0 single point, 2 runs (spin-polarised): 81 s (12 atoms, 48 k-points) and 3.0 min (24 atoms, 24 k-points) on 16 vCPUs.", "PBEsol+U single point, 4 runs (spin-polarised): from 7 s (24 atoms, 8 k-points) to 10 s (12 atoms, 36 k-points) on 4 vCPUs (AMD EPYC), summing to 35 s.", "PBEsol+U search for the lowest filling of the orbitals, 2 runs (spin-polarised, light settings): 25 s (24 atoms, 8 k-points) and 35 s (12 atoms, 36 k-points) on 4 vCPUs (AMD EPYC).", "PBE0 single point, 2 runs (spin-polarised): 1.9 min (12 atoms, 48 k-points) and 9.9 min (24 atoms, 24 k-points) on 16 vCPUs (AMD EPYC).", "PBE0 relaxation, 2 runs (spin-polarised, 7 steps): 3.0 min (12 atoms, 48 k-points) and 3.1 min (24 atoms, 24 k-points) on 16 vCPUs.", "r²SCAN single point with band energies, 2 runs (24 atoms, 120 k-points, spin-polarised): 37 s (bands at 24 k-points) and 50 s (bands at 86 k-points) on 16 vCPUs (AMD EPYC).", "PBE0 single point with band energies (24 atoms, 24 k-points, bands at 2 k-points, spin-polarised): 1.7 min on 16 vCPUs (AMD EPYC).", "Together these used 7.9 vCPU-hours."]}}